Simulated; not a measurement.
{"formula": "Cs3AlF6", "space_group": "R-3", "property": "Bader charges", "method": {"name": "r²SCAN, with Bader's analysis of the density", "program": "our DFT code", "known_error": "In our tests on over 100 crystals, our DFT code's and VASP's mean charges of an element differed by 0.01 e in the median, and by about 0.3 e at most, in perchlorates, where our DFT code's match a calculation with all the electrons."}, "notes": ["A Bader charge is not an oxidation state: in a salt it's usually smaller, and in an alloy it also counts how the atoms share the space.", "Our own script averages the atoms' charges, and gives any maximum of the density on a bond between two like atoms of a non-metal or metalloid to those atoms.", "The remaining notes are on the crystal's structure and ground state.", "The gap of a halide in r²SCAN is typically 25 to 35% too narrow, by our tests."], "values": {"mean_charges_e": {"Cs": 0.92, "Al": 2.63, "F": -0.9}, "mean_basin_volumes_Å3": {"Cs": 34.2, "Al": 3.0, "F": 15.5}}, "structure": {"cell": {"a": 6.594, "c": 15.84}, "sites": [["Cs", "3a", 0, 0, 0], ["Cs", "6c", 0, 0, 0.2517], ["Al", "3b", 0, 0, 0.5], ["F", "18f", 0.0758, 0.504, 0.233]], "relaxed_in": "r²SCAN", "starting_structure": "a calculated one from the Open Quantum Materials Database"}, "ground_state": {"method": "r²SCAN", "program": "our DFT code", "energy_above_hull_meV_per_atom": 8, "magnetic_order": "none"}, "notes_on_the_results": {"notes": ["The remaining notes are on the crystal's structure and ground state.", "The crystal lies 8 meV per atom above another structure of this formula, one built by analogy with a form of K₃AlF₆, in space group I4/m."]}, "run_times": {"this_property": ["Our DFT code, r²SCAN single point with Bader charges (10 atoms, 6×6×6 k-mesh): 15 s on 4 vCPUs (Intel Xeon)."]}}